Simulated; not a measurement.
{"formula": "Ca4Al2Si2O11", "space_group": "C2", "property": "vacancy", "of": {"defect": "O vacancy", "site": ["O", "4c", 0.1662, 0.9541, 0.5193], "charge": 0}, "method": {"name": "r²SCAN supercell, relaxed in a fixed cell", "program": "dft", "known_error": "In 25 pure metals the vacancy's energy was 0.3 eV from the measured one on average and up to 1.1 eV off, and O's in twelve oxides 0.8 eV and up to 1.9; no alloy or metallic compound was checked, and of magnetic compounds only two oxides, whose O vacancies were 0.3 and 0.9 eV too high."}, "notes": ["It is in a supercell of 76 atoms that repeats every 10.4 Å.", "In the compound the chemical potential of O is at most its element's, and wherever it is lower, the vacancy costs less by as much.", "Only the neutral defect was calculated, though in a crystal with a gap a charged one may cost less.", "An element's sites are numbered in the order in which the structure lists them.", "The remaining notes are on the crystal's structure and ground state.", "The gap in r²SCAN is typically 20 to 30% too narrow, by our tests."], "values": {"formation_energy_with_its_atom_put_in_its_element_eV": 5.74, "the_same_with_no_atom_moved_eV": 6.12, "element_as": "O₂ molecules", "change_of_net_moment_muB": 0.0}, "structure": {"cell": {"a": 9.146, "b": 5.206, "c": 9.125, "beta": 109.52}, "sites": [["Ca", "2a", 0, 0, 0], ["Ca", "2b", 0, 0.5685, 0.5], ["Ca", "4c", 0.2382, 0.5061, 0.2215], ["Al", "4c", 0.1277, 0.507, 0.8793], ["Si", "4c", 0.1095, 0.0157, 0.3389], ["O", "2a", 0, 0.5334, 0], ["O", "4c", 0.0163, 0.7931, 0.7535], ["O", "4c", 0.0203, 0.2893, 0.2812], ["O", "4c", 0.1662, 0.9541, 0.5193], ["O", "4c", 0.2249, 0.2251, 0.9906], ["O", "4c", 0.2483, 0.9957, 0.2622]], "relaxed_in": "r²SCAN", "starting_structure": "a calculated one from the Materials Cloud three-dimensional crystals database, as copied in the data set Massive Atomic Diversity"}, "ground_state": {"method": "r²SCAN", "program": "dft", "energy_above_hull_meV_per_atom": 34, "magnetic_order": "none"}, "notes_on_the_results": {"notes": ["Of the sites that DFT relaxed, the cheapest is O4.", "Relaxing moves the nearest atom, Si, by 0.18 Å inwards.", "The crystal's gap in r²SCAN is 5.57 eV, and the vacancy leaves 2.0 electrons in it, about 1.4 eV above the valence band.", "A learned potential (PET-OMat) gave DFT its first guesses, and found no other low minimum by pushing the atoms around this vacancy. Also relaxed: O3, 0.60 eV higher (its largest move is Si's 0.12 Å and its highest filled level lies about 1.5 eV above the valence band); O6, 0.66 eV higher (its largest move is Si's 0.14 Å and its highest filled level lies about 1.5 eV above the valence band); O2, 0.74 eV higher (its largest move is Si's 0.16 Å and its highest filled level lies about 1.5 eV above the valence band). Further sites were relaxed only with that potential, which puts O5 and O1 higher, though it can misrank them."]}, "run_times": {"this_property": ["The learned potential PET-OMat, relaxations of a supercell with a vacancy (75 atoms, 6 defect positions): 63 s on 16 vCPUs (Intel Xeon).", "r²SCAN relaxation in a fixed cell, 5 runs (9 k-points): from 23 s (76 atoms, 5 steps) to 59 s (75 atoms, 8 steps) on 16 vCPUs (Intel Xeon), summing to 2.8 min.", "r²SCAN single point, 10 runs (75 atoms): from 11 s (9 k-points) to 1.7 min (3×3×3 k-mesh) on 16 vCPUs, summing to 8.4 min.", "r²SCAN single point, 5 runs: from 14 s (19 atoms, 36 k-points) to 61 s (75 atoms, 9 k-points) on 4 vCPUs, summing to 2.9 min.", "Together these used 3.5 vCPU-hours.", "Its runs, timed or not, include those on the perfect crystal, but not any shared ones behind its element's energy."]}}